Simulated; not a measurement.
{"formula": "Mg(ClO4)2·2H2O", "space_group": "C2/m", "property": "effective masses", "method": {"name": "r²SCAN+rVV10 without spin–orbit coupling or phonons, as the bare bands' conductivity masses, averaged over each edge's carriers at 300 K", "program": "The DFT code and BoltzTraP2 26.3.1", "known_error": "We have no test on bands as narrow as its holes', whose masses depend strongly on the functional, and whose real carriers often hop as small polarons, while in our tests the electrons' masses of 12 semiconductors were 8% off HSE06's."}, "notes": ["A carrier's mass is the harmonic mean over directions.", "The distance to the next band is the least at one k-point, among the states within 0.1 eV of the edge.", "Coordinates of k are in the reciprocal axes of the conventional cell.", "The remaining notes are on the crystal's structure and ground state.", "The gap in r²SCAN+rVV10 is typically 20 to 30% too narrow, by our tests."], "structure": {"cell": {"a": 13.952, "b": 5.232, "c": 5.235, "beta": 108.27}, "sites": [["Mg", "2a", 0, 0, 0], ["H", "8j", 0.1539, 0.1484, 0.8249], ["Cl", "4i", 0.3754, 0, 0.6743], ["O", "4i", 0.1207, 0, 0.8675], ["O", "4i", 0.3244, 0, 0.8736], ["O", "4i", 0.3062, 0, 0.4061], ["O", "8j", 0.0598, 0.2756, 0.2922]], "relaxed_in": "r²SCAN+rVV10", "starting_structure": "a calculated one from the Materials Project"}, "values": {"electron_mass_mₑ": 0.58, "electron_masses_by_direction_mₑ": {"at 16° from c": 0.56, "along b": 0.58, "at 16° from the normal to the bc plane": 0.61}, "electron_density_of_states_mass_mₑ": 0.58, "effective_density_of_conduction_states_at_300_K_per_cm3": 1.1e+19, "conduction_bottom_at": "Γ", "distance_to_the_next_conduction_band_eV": 1.42, "hole_mass_mₑ": 7.1, "hole_masses_by_direction_mₑ": {"along b": 3.4, "normal to the ab plane": 10, "along a": 30}, "hole_density_of_states_mass_mₑ": 11, "effective_density_of_valence_states_at_300_K_per_cm3": 9.3e+20, "valence_top_at": "near k = (0.36, 0, 0.42)", "distance_to_the_next_valence_band_eV": 0.0}, "ground_state": {"method": "r²SCAN+rVV10", "program": "dft", "energy_above_hull_meV_per_atom": 47, "magnetic_order": "none"}, "run_times": {"this_property": ["r²SCAN+rVV10 single point with band energies, 5 runs (17 atoms, 60 k-points): from 7 s (bands at 158 k-points) to 13 s (bands at 320 k-points) on 16 vCPUs (AMD EPYC), summing to 51 s.", "r²SCAN+rVV10 single point with band energies (17 atoms, 60 k-points, bands at 1 k-point): 8 s on 4 vCPUs (AMD EPYC).", "BoltzTraP2, band interpolation and Boltzmann transport (17 atoms, 7 bands, 508 irreducible k-points): 10 s on 4 vCPUs (Intel Xeon).", "Together these used 15 vCPU-minutes."]}}